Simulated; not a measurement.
{"formula": "MgHf5N6", "space_group": "C2/m", "property": "surface energy and work function", "of": {"face": "(1 3 1)", "termination": "MgHf5N6, with MgHf5N6 at 2.25 Å beneath it as cut"}, "method": {"name": "r²SCAN on a slab", "program": "dft", "known_error": "In our r²SCAN tests, work functions were 0.2 eV too low on average and up to 0.7 (37 faces of 16 crystals), and five elements' mean surface energies within 21% of measurement; compounds' are untested."}, "notes": ["The surface stress is rough: in our test on one face of a metal, it went from 0.8 to 1.9 N/m with the mesh and the thickness.", "The cut breaks 26.3 Hf–Hf (3.11 to 3.22 Å), 16.5 Hf–N (2.23 to 2.29 Å) and 3.3 Mg–N (2.23 Å) bonds per nm², for the two new faces together.", "The slab is bare and stoichiometric. A learned potential (PET-OMat) chose its cut and starting positions, from which r²SCAN relaxed it. A reconstruction may have been missed, and no other thickness was tried.", "The values leave out spin–orbit coupling."], "structure": {"cell": {"a": 5.507, "b": 9.549, "c": 5.511, "beta": 109.57}, "sites": [["Mg", "2a", 0, 0, 0], ["Hf", "2d", 0, 0.5, 0.5], ["Hf", "4g", 0, 0.3342, 0], ["Hf", "4h", 0, 0.1628, 0.5], ["N", "4i", 0.2468, 0, 0.7559], ["N", "8j", 0.2481, 0.1651, 0.2501]], "relaxed_in": "r²SCAN", "starting_structure": "a calculated one from the Alexandria database", "slab": {"atoms": 60, "thickness_A": 11.2, "surface_cell": {"a": 7.11, "b": 9.0, "gamma": 71.5}}}, "values": {"surface_energy_J_per_m2": 1.65, "work_function_eV": 1.94, "tensile_surface_stress_averaged_over_directions_N_per_m": 3.8, "outer_atoms_move_out_from_slab_middle_A": {"Hf": -0.11, "N": 0.04, "Mg": 0.01}}, "ground_state": {"method": "r²SCAN", "program": "dft", "energy_above_hull_meV_per_atom": 22, "magnetic_order": "none"}, "run_times": {"this_property": ["The learned potential PET-OMat, first guess at the structure, which DFT may not use (12 atoms): 11 s on 4 vCPUs (AMD EPYC).", "The learned potential PET-OMat, screening and relaxations of candidate slabs, 3 runs (at most 112 atoms): from 28 s (1 face) to 4.1 min (17 faces) on 16 vCPUs, summing to 6.3 min.", "r²SCAN relaxation in a fixed cell, 3 runs (cell with vacuum): from 76 s (60 atoms, 24 k-points, 7 steps) to 88 s (48 atoms, 28 k-points, 7 steps) on 16 vCPUs (AMD EPYC), summing to 4.1 min.", "r²SCAN single point, 4 runs: from 70 s (24 atoms, 780 k-points) to 4.2 min (12 atoms, 1,566 k-points) on 16 vCPUs, summing to 9.2 min.", "r²SCAN single point, 2 runs: 3.9 min (12 atoms, 1,392 k-points) and 10 min (60 atoms, 54 k-points, cell with vacuum) on 4 vCPUs (Intel Xeon Platinum 8259CL).", "Together these used 6.2 vCPU-hours.", "These runs were for 3 cuts of its faces together."]}}